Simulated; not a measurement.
{"formula": "PdSe2", "space_group": "C2/c", "property": "lattice thermal conductivity", "of": {"temperature_K": 600}, "method": {"name": "the phonons' Boltzmann equation with three-phonon, four-phonon and isotope scattering, and wave-like tunnelling between branches, on forces from r²SCAN", "program": "The DFT code, phono3py 4.13 and FourPhonon 1.3, with our own scripts for the force constants", "known_error": "In our test of r²SCAN near 300 K on 44 crystals that are bonded in three dimensions, it lay typically 13% above single crystals' measured values and 50% above polycrystals', and one in ten was off by a factor of 2."}, "notes": ["The conductivity is a mean over directions, for the perfect lattice as it is at 0 K, whether or not that survives to this temperature.", "The force constants were fitted to the forces in 244 randomly displaced supercells, without the long-range forces of Born charges, for which the crystal's gap in r²SCAN is too narrow.", "The strongest bonds set the cubic forces' share, which says little of a loosely held atom.", "The carriers' medians are weighted by the heat that each mode carries, and that of the free path needn't be the product of the other two. These medians follow whichever modes still carry the heat, so more scattering can raise them.", "The carriers' speed along a direction is only its part that way, and the figures that name no direction are of the mean.", "Branches are counted from the lowest at each wavevector.", "The phonons' mesh has 2,142 wavevectors, and a listed mode's share of the heat is that of all its equivalent wavevectors together. The modes nearest Γ also stand for the longer waves that the mesh misses, so their shares, and those of the lowest frequencies, depend on the mesh.", "Tunnelling between branches is in the conductivity, and is left out of the shares of the heat and of the medians. Tunnelling isn't calculated again for any figure in grains, with one isotope or without four-phonon scattering.", "The grains' walls are taken to scatter every phonon.", "Wavevectors q are in the reciprocal axes of the conventional cell."], "caution": "The crystal's structure or ground state is in some doubt; see the notes after the results.", "structure": {"cell": {"a": 10.95, "b": 4.184, "c": 6.712, "beta": 124.91}, "sites": [["Pd", "4c", 0.25, 0.25, 0], ["Se", "8f", 0.109, 0.1623, 0.556]], "relaxed_in": "r²SCAN", "starting_structure": "a calculated one from the Open Quantum Materials Database"}, "values": {"conductivity_W_per_m_K": 3.9, "conductivity_by_axis_W_per_m_K": {"a": 4.0, "b": 2.3, "c": 5.2}, "principal_conductivities_W_per_m_K": [2.3, 4.0, 5.4], "isotopically_pure_conductivity_W_per_m_K": 4.0, "conductivity_in_100_nm_grains_W_per_m_K": 3.0, "lattice_thermal_diffusivity_mm2_per_s": 2.0, "isochoric_heat_capacity_MJ_per_m3_K": 1.95, "heat_carriers": {"median_free_path_nm": 23, "median_speed_km_per_s": 1.9, "median_lifetime_ps": 11, "percent_of_heat_capacity_that_carries_half_the_heat": 2.6}, "heat_carriers_along_the_best_direction": {"median_speed_km_per_s": 1.5, "median_lifetime_ps": 11, "percent_of_heat_capacity_that_carries_half_the_heat": 1.8}, "heat_carriers_along_the_worst_direction": {"median_speed_km_per_s": 1.2, "median_lifetime_ps": 10, "percent_of_heat_capacity_that_carries_half_the_heat": 1.6}, "frequency_below_which_heat_is_carried_cm-1": {"50%": 52, "90%": 108}, "percent_of_heat_by_frequency_cm-1": {"0 to 20": 8, "20 to 40": 23, "40 to 60": 30, "60 to 80": 19, "80 to 100": 8, "100 to 120": 5, "120 to 140": 3, "over 140": 4}, "percent_of_heat_by_branch": {"1": 25, "2": 28, "3": 27, "4": 6, "5": 3, "6": 2, "7 to 18": 9}, "modes_that_carry_the_most_heat": [{"branch": 3, "at": "q = (1/7, 0, 0)", "equivalent_wavevectors": 2, "frequency_cm-1": 21, "speed_km_per_s": 3.9, "lifetime_ps": 99, "percent_of_heat": 2.2}, {"branch": 3, "at": "q = (1/7, 0, −1/9)", "equivalent_wavevectors": 2, "frequency_cm-1": 23, "speed_km_per_s": 4.0, "lifetime_ps": 50, "percent_of_heat": 1.3}, {"branch": 3, "at": "q = (0, 1/17, 1/9)", "equivalent_wavevectors": 4, "frequency_cm-1": 34, "speed_km_per_s": 4.3, "lifetime_ps": 20, "percent_of_heat": 0.9}, {"branch": 3, "at": "q = (1/7, 1/17, 0)", "equivalent_wavevectors": 4, "frequency_cm-1": 27, "speed_km_per_s": 3.7, "lifetime_ps": 24, "percent_of_heat": 0.8}, {"branch": 3, "at": "q = (1/7, 1/17, −1/9)", "equivalent_wavevectors": 4, "frequency_cm-1": 27, "speed_km_per_s": 3.6, "lifetime_ps": 21, "percent_of_heat": 0.7}, {"branch": 1, "at": "q = (1/7, 1/17, −1/9)", "equivalent_wavevectors": 4, "frequency_cm-1": 13, "speed_km_per_s": 1.8, "lifetime_ps": 78, "percent_of_heat": 0.7}, {"branch": 3, "at": "q = (0, 0, 1/9)", "equivalent_wavevectors": 2, "frequency_cm-1": 32, "speed_km_per_s": 4.6, "lifetime_ps": 20, "percent_of_heat": 0.6}, {"branch": 3, "at": "q = (1/7, 1/17, 1/9)", "equivalent_wavevectors": 4, "frequency_cm-1": 48, "speed_km_per_s": 3.9, "lifetime_ps": 20, "percent_of_heat": 0.6}], "heat_capacity_weighted_anharmonic_linewidth_percent_of_frequency": 1.6, "cubic_forces_at_classical_thermal_displacements_percent_of_harmonic": 24, "four_phonon_percent_of_heat_carrying_phonons_scattering": 14, "tunnelling_percent_of_conductivity": 2}, "ground_state": {"method": "r²SCAN", "program": "dft", "energy_above_hull_meV_per_atom": 0, "magnetic_order": "none"}, "notes_on_the_results": {"notes": ["The direction of the lowest principal value lies along b.", "The conductivity would be 19% higher without four-phonon scattering, and unchanged in the relaxation-time approximation.", "Our own correction for the longest sound waves, which phono3py's mesh samples poorly, gives 6% of the conductivity.", "A separate calculation of its harmonic spectrum, by frozen waves, found no imaginary mode at its own wavevectors.", "The remaining notes are on the crystal's structure and ground state.", "In r²SCAN, a gap as narrow as this crystal's is often half the real one, or less."]}, "run_times": {"this_property": ["Drawing of randomly displaced supercells: 1 s on 4 vCPUs (AMD EPYC).", "r²SCAN single point, 238 runs: from 14 s (18 atoms, 48 k-points) to 71 s (30 atoms, 72 k-points) on 16 vCPUs (AMD EPYC), summing to 2.0 h.", "r²SCAN single point, 10 runs (18 atoms, 36 k-points): 36 to 45 s each on 4 vCPUs (AMD EPYC), summing to 6.7 min.", "phono3py and FourPhonon, phonon Boltzmann transport with three-phonon scattering and randomly sampled four-phonon processes, after a fit of force constants to given forces (6 atoms, 2,142 three-phonon q-points): 7.6 min on 16 vCPUs (AMD EPYC).", "Together these used 34 vCPU-hours."]}}